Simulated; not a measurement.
{"material": "amorphous SiO₂/largely crystalline HfO₂ with an oxide layer of 75% Ti and 25% Mo", "family": "dipole layers between amorphous silica and largely crystalline hafnia", "design": {"dopant": "Ti", "codopant": "Mo", "share": 25}, "added_cations_1e14_per_cm2": {"Mo": 1.81, "Ti": 5.44}, "method": "Learned potentials made this structure. NEP89 quenched the two films, and PET-MAD relaxed them, and then, with every mass set to 25 u, melted the middle of the stack at 5000 K, held it at 3200 K for 4.5 ps, cooled it to 1400 K in 9 ps and then to 100 K, and relaxed it. r²SCAN at 500 eV (PAW, Γ point, dipole correction) then relaxed it for up to 12 steps, towards 0.12 eV/Å. Atoms tagged 0 stayed where the potentials put them, and those tagged 2 moved as one body. The undoped stacks' and crystalline oxides' values were calculated beforehand in the DFT code, with the same PAW files. A threshold shift is the vacuum step of a blank, which is the same stack with a layer of HfO₂, less this stack's.", "check_against_measurements": "This method missed its check: for six elements, differences between mean shifts were 0.32 V off, where 0.25 was allowed and predicting no change gives 0.44. That supports a large change's direction, and not its size. The other quantities are unchecked. No measured shift was compared for Mo. Measured with Ti alone, in other stacks: about +0.25 V for 1 nm of its oxide (Maeng et al., Applied Physics Letters 96, 082905, 2010).", "limits": "There is no silicon channel, gate metal or fixed charge, and the layer was put at the interface by hand. The potentials have no explicit long-range electrostatics. PET-MAD's energies favour large dipoles more than r²SCAN's do, so it probably exaggerates differences between layers. The slab's free faces can set its gap. The melt's height is fixed by an assumed volume for each oxide, which the added thickness mostly repeats.", "note": "This is one small glass. Its step scatters from glass to glass by 0.6 to 1.2 V, depending on the layer, so only the mean of many is a prediction. A state's shares are as the DFT code divides it among the atoms, and another division would give other shares.", "zero_of_the_shifts": "The blank only adds HfO₂ to HfO₂, which should shift nothing, yet its vacuum step lies 0.26 ± 0.05 V from that of the stack with no layer, for an unknown cause. So the zero of these shifts is unsure by about that much, and those from the blank were mostly more negative than the measured ones. This layer's mean shift is negative from the blank and positive from the stack with no layer, so the calculation doesn't show which way it moves a threshold.", "threshold_shift_of_all_cells_V": {"mean": -0.128, "standard_error": 0.061, "cells": 125, "mean_from_the_stack_with_no_layer": 0.131}, "r2SCAN": {"vacuum_step_hafnia_less_silica_eV": -2.029, "slab_gap_eV": 1.87, "highest_filled_state_shares": {"O": 0.95, "Si": 0.04, "Hf": 0.0, "Ti": 0.01, "Mo": 0.0}, "lowest_empty_state_shares": {"O": 0.35, "Si": 0.01, "Hf": 0.02, "Ti": 0.06, "Mo": 0.57}, "threshold_shift_V": 0.238, "largest_force_left_eV_per_angstrom": 0.105, "dopants": {"Mo": {"effective_coordination_number": 3.68, "oxygen_bond_angstrom": 1.784, "share_of_its_oxygens_on_Si": 0.22, "share_of_its_oxygens_on_Hf": 0.33}, "Ti": {"effective_coordination_number": 4.42, "oxygen_bond_angstrom": 1.871, "share_of_its_oxygens_on_Si": 0.48, "share_of_its_oxygens_on_Hf": 0.44}}, "Si_O_Si_bridges": 39, "oxygens_on_one_Si": 18, "O_O_bonds": 0}, "structure_from_the_learned_potentials": {"cell_angstrom": [10.5, 10.5, 29.0], "elements": "O O Si O Si O Si O O O O Si O Si O O Si O O O O O O Si O O O O Si O O O Si Si Si O O Si O O Si O Si O O Si Si O O Si O Si Si O Si Si O O O O O O O O O O O Si O O Si Si Hf O O Hf O Hf Hf O O O O O O Hf O Hf O O O O O Hf Hf O Hf Hf O O Hf Hf O O Hf Hf Hf O O Hf O Hf O O O O O O Hf Hf O O O Hf O Hf O O O O O O O O O O O O Hf O O O Hf Hf O Ti O O O O O O Ti O O O O O O Ti O Ti O Mo Ti Mo Ti O O O", "tags": "11100011000100101010111111001111011110100100110001010000101110011011010122222211221222221121222212211121121121211122221212121121112111112112112111111111111111111111111111", "positions_angstrom": [[7.065, 2.984, 10.508], [3.38, 5.881, 9.822], [3.27, 7.153, 10.895], [10.055, 2.446, 8.916], [4.059, 4.326, 5.966], [10.076, 6.903, 7.758], [2.142, 5.256, 14.798], [9.939, 10.146, 12.686], [9.13, 8.247, 5.879], [6.52, 6.773, 7.721], [8.006, 0.011, 5.811], [5.701, 8.579, 11.407], [5.602, 4.932, 5.9], [1.937, 6.441, 5.658], [0.881, 7.136, 9.709], [5.473, 0.71, 6.548], [4.283, 2.954, 13.98], [7.048, 4.171, 7.953], [8.447, 3.939, 13.321], [9.766, 10.467, 7.664], [8.817, 0.584, 10.224], [7.022, 7.801, 11.967], [5.587, 8.219, 9.804], [3.611, 1.651, 9.389], [3.225, 3.208, 9.689], [9.349, 6.646, 11.75], [3.003, 5.303, 5.12], [2.064, 6.485, 7.283], [0.809, 9.762, 13.511], [5.838, 3.62, 14.381], [5.16, 1.465, 9.735], [3.283, 4.217, 14.191], [3.913, 1.186, 6.392], [7.92, 6.874, 10.996], [7.46, 4.248, 9.594], [5.73, 10.172, 11.675], [2.1, 6.702, 11.95], [9.46, 9.825, 6.174], [7.042, 5.578, 10.497], [7.665, 1.368, 8.006], [1.809, 9.397, 5.916], [8.156, 7.743, 9.624], [6.841, 5.403, 6.898], [6.835, 9.361, 7.924], [8.083, 8.957, 16.722], [10.453, 3.89, 9.504], [6.793, 7.977, 8.78], [0.389, 10.054, 5.39], [3.007, 0.001, 5.683], [10.034, 0.51, 11.298], [3.948, 2.685, 5.674], [2.872, 4.586, 8.914], [1.074, 7.456, 8.119], [0.328, 6.162, 5.353], [9.141, 1.09, 8.68], [9.542, 6.713, 6.231], [4.59, 2.402, 12.48], [3.537, 4.511, 7.447], [2.867, 0.698, 10.474], [7.115, 1.684, 13.009], [9.059, 4.668, 9.412], [3.166, 1.264, 7.838], [1.465, 8.93, 7.478], [1.943, 9.397, 12.406], [4.454, 7.626, 11.901], [2.218, 7.992, 5.154], [0.6, 10.177, 10.374], [7.349, 2.927, 13.947], [8.254, 5.712, 6.118], [1.235, 4.478, 8.723], [6.946, 0.243, 7.054], [2.116, 9.827, 10.824], [9.87, 8.653, 23.443], [2.867, 2.156, 21.874], [8.116, 4.56, 23.869], [8.119, 0.746, 22.354], [9.865, 2.158, 21.871], [4.618, 0.746, 22.357], [4.522, 5.043, 18.543], [6.36, 0.656, 18.234], [2.867, 7.404, 21.857], [1.118, 9.798, 23.875], [10.056, 9.285, 18.43], [8.121, 9.802, 23.875], [9.869, 4.876, 22.055], [6.369, 8.654, 23.447], [6.367, 10.13, 22.065], [1.12, 5.991, 22.337], [1.018, 3.529, 19.716], [8.058, 3.54, 19.712], [4.615, 9.801, 23.88], [9.957, 6.337, 18.239], [9.874, 7.404, 21.855], [2.869, 3.409, 23.455], [6.368, 3.412, 23.45], [8.116, 2.116, 23.826], [2.916, 2.402, 19.634], [9.867, 3.41, 23.453], [9.87, 10.13, 22.059], [4.696, 3.498, 19.968], [4.555, 10.141, 18.537], [8.292, 5.177, 18.445], [4.62, 2.114, 23.831], [2.924, 3.83, 18.203], [6.27, 7.532, 19.803], [1.118, 0.745, 22.353], [9.808, 2.455, 19.677], [2.876, 6.391, 18.201], [1.118, 7.355, 23.813], [9.943, 7.672, 19.783], [1.119, 4.554, 23.871], [1.218, 5.04, 18.208], [8.131, 0.993, 20.187], [7.885, 8.738, 19.646], [6.368, 4.877, 22.049], [8.121, 7.362, 23.808], [6.364, 2.156, 21.87], [2.87, 4.874, 22.057], [2.806, 7.657, 19.808], [8.119, 5.994, 22.335], [6.073, 3.515, 17.813], [4.62, 4.558, 23.871], [8.257, 6.309, 20.234], [2.868, 8.652, 23.445], [9.149, 0.629, 15.489], [8.204, 10.254, 18.394], [1.114, 2.111, 23.828], [4.502, 6.259, 20.229], [4.674, 8.806, 20.066], [2.721, 9.168, 18.402], [6.37, 7.407, 21.856], [1.127, 8.792, 20.197], [9.819, 3.757, 17.742], [5.202, 8.228, 17.618], [9.42, 1.35, 17.996], [1.481, 4.948, 16.232], [4.622, 7.361, 23.808], [6.417, 5.974, 18.609], [6.327, 2.278, 19.664], [2.868, 10.129, 22.061], [1.142, 6.263, 20.15], [0.031, 2.809, 14.973], [4.619, 5.993, 22.336], [10.349, 3.551, 13.08], [0.397, 4.326, 11.08], [9.47, 2.44, 16.308], [3.582, 9.401, 15.902], [3.836, 1.846, 15.086], [1.582, 0.39, 14.373], [1.112, 1.013, 20.004], [2.943, 6.719, 15.068], [0.941, 5.141, 13.674], [2.657, 0.553, 15.818], [0.067, 8.737, 14.6], [7.778, 2.804, 15.568], [3.351, 1.179, 18.049], [7.748, 5.315, 16.468], [2.857, 8.564, 10.125], [4.646, 0.973, 20.204], [5.951, 1.578, 11.422], [7.649, 9.286, 14.043], [0.536, 6.236, 11.227], [5.52, 7.719, 14.879], [8.863, 9.427, 15.169], [6.312, 4.38, 16.219], [4.315, 7.638, 16.006], [1.166, 10.155, 18.665], [4.905, 5.585, 16.498], [1.233, 0.434, 16.966], [10.465, 1.952, 11.889]]}, "structure_after_r2SCAN": {"cell_angstrom": [10.5, 10.5, 29.0], "elements": "O O Si O Si O Si O O O O Si O Si O O Si O O O O O O Si O O O O Si O O O Si Si Si O O Si O O Si O Si O O Si Si O O Si O Si Si O Si Si O O O O O O O O O O O Si O O Si Si Hf O O Hf O Hf Hf O O O O O O Hf O Hf O O O O O Hf Hf O Hf Hf O O Hf Hf O O Hf Hf Hf O O Hf O Hf O O O O O O Hf Hf O O O Hf O Hf O O O O O O O O O O O O Hf O O O Hf Hf O Ti O O O O O O Ti O O O O O O Ti O Ti O Mo Ti Mo Ti O O O", "tags": "11100011000100101010111111001111011110100100110001010000101110011011010122222211221222221121222212211121121121211122221212121121112111112112112111111111111111111111111111", "positions_angstrom": [[7.214, 2.902, 10.408], [3.388, 5.819, 9.831], [3.276, 7.114, 10.85], [10.055, 2.446, 8.916], [4.059, 4.326, 5.966], [10.076, 6.903, 7.758], [2.378, 5.039, 14.583], [10.145, 10.098, 12.645], [9.13, 8.247, 5.879], [6.52, 6.773, 7.721], [8.006, 0.011, 5.811], [5.704, 8.488, 11.378], [5.602, 4.932, 5.9], [1.937, 6.441, 5.658], [0.886, 7.1, 9.702], [5.473, 0.71, 6.548], [4.517, 2.777, 13.757], [7.048, 4.171, 7.953], [8.658, 3.739, 13.136], [9.766, 10.467, 7.664], [8.9, 0.531, 10.222], [6.98, 7.666, 11.952], [5.568, 8.13, 9.784], [3.676, 1.631, 9.355], [3.288, 3.174, 9.697], [9.351, 6.614, 11.757], [3.003, 5.303, 5.12], [2.064, 6.485, 7.283], [1.03, 9.591, 13.403], [6.087, 3.387, 14.139], [5.242, 1.411, 9.588], [3.518, 4.038, 13.931], [3.913, 1.186, 6.392], [7.93, 6.808, 10.978], [7.529, 4.218, 9.547], [5.787, 10.079, 11.57], [2.1, 6.716, 11.921], [9.46, 9.825, 6.174], [7.084, 5.494, 10.493], [7.665, 1.368, 8.006], [1.809, 9.397, 5.916], [8.146, 7.726, 9.637], [6.841, 5.403, 6.898], [6.835, 9.361, 7.924], [8.276, 8.546, 16.365], [10.476, 3.897, 9.432], [6.793, 7.977, 8.78], [0.389, 10.054, 5.39], [3.007, 0.001, 5.683], [10.185, 0.412, 11.215], [3.948, 2.685, 5.674], [2.901, 4.538, 8.913], [1.074, 7.456, 8.119], [0.328, 6.162, 5.353], [9.141, 1.09, 8.68], [9.542, 6.713, 6.231], [4.781, 2.253, 12.257], [3.537, 4.511, 7.447], [2.955, 0.646, 10.417], [7.349, 1.446, 12.771], [9.104, 4.705, 9.319], [3.166, 1.264, 7.838], [1.465, 8.93, 7.478], [2.118, 9.331, 12.249], [4.43, 7.596, 11.887], [2.218, 7.992, 5.154], [0.683, 10.048, 10.255], [7.588, 2.676, 13.712], [8.254, 5.712, 6.118], [1.279, 4.425, 8.664], [6.946, 0.243, 7.054], [2.217, 9.76, 10.679], [10.141, 8.199, 23.101], [3.137, 1.701, 21.532], [8.386, 4.105, 23.527], [8.389, 0.291, 22.012], [10.135, 1.704, 21.529], [4.888, 0.291, 22.015], [4.77, 4.638, 18.236], [6.654, 0.224, 17.899], [3.137, 6.949, 21.515], [1.389, 9.343, 23.533], [10.308, 8.822, 18.046], [8.392, 9.348, 23.533], [10.139, 4.422, 21.713], [6.639, 8.2, 23.105], [6.637, 9.676, 21.723], [1.39, 5.537, 21.995], [1.301, 3.078, 19.414], [8.309, 3.095, 19.407], [4.885, 9.347, 23.538], [10.217, 5.915, 17.922], [10.144, 6.95, 21.513], [3.139, 2.955, 23.113], [6.638, 2.958, 23.108], [8.386, 1.662, 23.484], [3.203, 1.968, 19.288], [10.137, 2.956, 23.111], [10.14, 9.676, 21.717], [4.966, 3.066, 19.637], [4.853, 9.71, 18.151], [8.562, 4.743, 18.147], [4.89, 1.66, 23.489], [3.185, 3.424, 17.897], [6.532, 7.12, 19.463], [1.389, 0.29, 22.011], [10.076, 2.027, 19.387], [3.148, 6.008, 17.904], [1.389, 6.901, 23.471], [10.184, 7.244, 19.444], [1.389, 4.099, 23.529], [1.476, 4.638, 17.956], [8.403, 0.536, 19.859], [8.167, 8.299, 19.296], [6.639, 4.423, 21.707], [8.392, 6.907, 23.466], [6.634, 1.702, 21.528], [3.14, 4.42, 21.715], [3.08, 7.274, 19.493], [8.389, 5.54, 21.993], [6.353, 3.123, 17.492], [4.89, 4.104, 23.529], [8.536, 5.869, 19.905], [3.138, 8.198, 23.103], [9.404, 0.27, 15.322], [8.482, 9.827, 18.046], [1.384, 1.656, 23.486], [4.766, 5.843, 19.903], [4.95, 8.397, 19.732], [2.983, 8.82, 18.123], [6.641, 6.952, 21.514], [1.362, 8.347, 19.881], [10.085, 3.348, 17.478], [5.55, 7.758, 17.378], [9.698, 0.934, 17.73], [1.756, 4.621, 15.992], [4.892, 6.906, 23.466], [6.681, 5.518, 18.323], [6.592, 1.842, 19.324], [3.139, 9.674, 21.719], [1.414, 5.824, 19.823], [0.27, 2.493, 14.732], [4.889, 5.538, 21.994], [10.562, 3.393, 12.921], [0.42, 4.312, 11.0], [9.719, 2.06, 16.05], [4.062, 9.191, 15.807], [4.102, 1.662, 14.859], [1.87, 0.065, 14.371], [1.402, 0.572, 19.714], [3.185, 6.497, 14.876], [1.141, 4.975, 13.516], [3.065, 0.343, 15.724], [0.265, 8.43, 14.316], [8.027, 2.472, 15.312], [3.81, 0.866, 17.606], [8.042, 4.983, 16.176], [2.919, 8.48, 9.98], [4.883, 0.534, 19.842], [6.121, 1.44, 11.227], [7.788, 9.166, 13.753], [0.541, 6.217, 11.213], [5.804, 7.375, 14.615], [9.04, 9.114, 14.845], [6.582, 4.081, 15.957], [4.622, 7.324, 15.765], [1.374, 9.727, 18.376], [5.153, 5.267, 16.214], [1.58, 0.238, 16.864], [10.748, 1.836, 11.717]]}, "run_times": ["melt and quench of 2 cells with the learned potential PET-MAD, 64 runs (170 atoms): 2,052 to 5,872 s each on 4 vCPUs (AMD EPYC, Intel Xeon).", "r²SCAN relaxation, 127 runs (170 atoms): 117 to 719 s each on 16 vCPUs (AMD EPYC, Intel Xeon).", "HSE06 single point, 4 runs (170 atoms): 478 to 1,026 s each on 16 vCPUs (AMD EPYC, Intel Xeon)."]}